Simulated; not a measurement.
{"material": "amorphous Sn₅₄Zn₄₆ oxide", "family": "amorphous oxide semiconductors", "design": {"base": "Sn", "second": "Zn", "second_percent": 46, "third": null, "third_percent": 0, "fourth": null, "fourth_percent": 0}, "nominal_atomic_percent": {"O": 60.63, "Sn": 21.26, "Zn": 18.11}, "method": "One cell of this glass, which learned potentials quenched from the melt and DFT then relaxed. One cell's values scatter about the glass's. Springs kept the hot anions from pairing. So fast a quench leaves more disorder than a real glass has, and the composition may really crystallise or unmix. VASP then calculated the cells in r²SCAN+rVV10 at one k-point, without spin. A cell counts as relaxed if no force is over 0.15 eV/Å. A learned potential proposes how the ions follow a strain or a field, and directions in which it slides are pinned. That can leave one cell's modulus a fifth too high. The moduli are Voigt's averages, an upper bound. Neighbours are counted within 1.32 times the cation's usual distance to its three nearest anions, and their means are over the cations. The mean bond length averages each kind of bond's median. The formation energy is from the elements' crystals and molecules, whose runs had their own cutoff and k-meshes, with no correction. The electrons' responses are plain r²SCAN's. ε∞ is from our DFT code, by perturbation theory on a 3×3×3 mesh, with the cells as VASP had relaxed them. The ions' part of κ is VASP's, with Born charges from a finite field at one k-point. The spectrum is VASP's, of independent electrons on a 3×3×3 mesh, with the empty bands raised by HSE06's shift. Tauc's line is fitted where α is 30,000 to 200,000 per cm, and no gap is given where it ends well below the cells' lowest transitions. The index is at 633 nm, from our DFT code's ε∞, with that spectrum's dispersion.", "check_against_measurements": {"summary": "Against measurements on dense films and bulk glasses of oxides and oxynitrides, this method's mean error, and its root-mean-square error in a change, were: density 1% low and 5% (45 cases); Young's modulus 18% low and 21% (29 cases); index 1% high and 3% (34 cases); dielectric constant κ 3% low and 37% (76 cases); Tauc gap 13% low and 23% (31 cases, and 1 with no value). Over amorphous materials of all sorts, they were 1% high and 2% for 50 bond lengths, and 1% high and 13% for 53 coordination numbers. No formation energy or thermal conductivity was compared. Those cases had ε∞ from VASP's finite field at one k-point, so the index and κ with our DFT code's ε∞ haven't been compared with measurements.", "properties": {"density": {"bar": "met", "least_change_taken_as_resolved": "12%"}, "Young's modulus": {"bar": "missed, with an error in a change of 21% (23% among films), against a bar of 11% and 64% for predicting no change", "least_change_taken_as_resolved": "26%"}, "refractive index": {"bar": "missed, with an error in a change of 4.1% among films, against a bar of 3.5% and 19% for predicting no change", "least_change_taken_as_resolved": "7%"}, "dielectric constant κ": {"bar": "missed, with an error in a change of 37% (45% among films), against a bar of 15% and 90% for predicting no change", "least_change_taken_as_resolved": "57%"}, "mean bond length": {"bar": "missed, with an error in a change of 2.7% among films, against a bar of 2% and 22% for predicting no change", "least_change_taken_as_resolved": "4%"}, "mean coordination number": {"bar": "missed, with an error in a change of 13% (15% among films), against a bar of 10% and 69% for predicting no change", "least_change_taken_as_resolved": "17%"}}}, "atoms_in_the_cell": {"O": 60, "Sn": 21, "Zn": 18}, "density_g_per_cm3": 6.044, "youngs_modulus_gpa": null, "mean_coordination": 5.179, "mean_bond_length_angstrom": 2.037, "formation_energy_ev_per_atom": -1.671, "static_dielectric_constant": 14.12, "refractive_index": 2.095, "bulk_modulus_gpa": null, "shear_modulus_gpa": null, "electronic_dielectric_constant": 4.154, "hse06_gap_between_levels_at_gamma_ev": 1.989, "failures": [], "structure_from_the_learned_potential": {"cubic_cell_side_angstrom": 10.85, "positions_angstrom": {"O": [[2.158, 9.733, 7.172], [3.704, 2.35, 1.015], [4.627, 7.77, 1.433], [9.833, 6.613, 7.505], [7.217, 9.545, 1.845], [6.058, 3.709, 1.301], [3.393, 7.437, 9.522], [4.467, 5.54, 7.34], [4.974, 1.542, 3.705], [10.55, 5.675, 4.104], [0.646, 4.247, 1.164], [4.668, 0.178, 7.083], [7.509, 7.751, 8.343], [3.565, 0.441, 9.517], [6.099, 2.02, 9.091], [10.068, 4.127, 6.349], [1.575, 6.406, 7.9], [3.606, 2.8, 7.346], [8.587, 5.088, 1.903], [3.417, 5.321, 0.934], [1.341, 1.874, 10.715], [7.715, 10.725, 8.072], [9.794, 9.458, 6.671], [6.142, 2.857, 6.339], [2.635, 9.395, 4.519], [1.847, 0.658, 2.444], [1.812, 9.387, 0.403], [7.814, 3.926, 4.149], [7.797, 3.833, 8.194], [0.036, 0.428, 5.12], [4.047, 3.983, 4.234], [1.326, 4.248, 9.341], [9.335, 5.619, 9.974], [7.237, 1.41, 2.067], [0.977, 1.684, 7.668], [7.373, 5.662, 6.426], [7.782, 7.47, 4.086], [2.279, 7.378, 2.551], [0.77, 2.702, 4.204], [8.038, 10.439, 4.277], [8.945, 1.897, 6.544], [2.941, 1.126, 5.41], [0.792, 6.938, 0.109], [5.304, 8.2, 6.78], [9.903, 10.434, 1.77], [8.823, 9.515, 10.42], [9.767, 2.456, 2.246], [10.601, 8.945, 3.934], [4.011, 4.005, 9.614], [4.752, 6.738, 4.504], [0.038, 8.797, 9.173], [1.255, 7.471, 5.473], [8.934, 1.781, 10.419], [5.007, 9.717, 3.97], [6.22, 5.851, 9.523], [4.119, 10.496, 1.594], [5.483, 9.028, 9.597], [1.989, 4.654, 6.084], [6.319, 0.25, 10.779], [9.792, 7.7, 1.783]], "Sn": [[2.77, 0.882, 7.663], [8.992, 9.057, 8.425], [5.783, 0.045, 8.733], [5.566, 9.386, 0.73], [0.719, 9.425, 5.628], [0.139, 2.313, 6.011], [4.42, 2.506, 5.482], [10.677, 8.876, 0.367], [3.937, 8.082, 3.4], [3.381, 0.24, 3.61], [2.574, 0.459, 0.51], [2.72, 7.21, 0.574], [8.775, 8.937, 3.155], [7.971, 3.719, 6.127], [8.14, 5.836, 8.407], [5.209, 7.248, 8.502], [2.759, 4.665, 8.013], [2.37, 3.704, 0.133], [0.307, 5.865, 6.177], [8.282, 0.274, 0.724], [7.909, 3.279, 2.245]], "Zn": [[1.813, 8.255, 8.484], [8.773, 0.086, 5.924], [5.49, 2.161, 0.091], [0.033, 1.016, 3.171], [0.585, 7.283, 3.44], [4.011, 9.416, 6.111], [5.208, 5.041, 0.087], [0.181, 4.04, 3.055], [8.198, 1.925, 8.623], [8.571, 5.795, 3.726], [10.475, 2.615, 0.386], [6.467, 7.154, 5.506], [3.612, 5.512, 5.363], [6.459, 0.215, 3.475], [10.034, 5.817, 0.907], [5.568, 3.674, 8.165], [4.574, 3.298, 2.562], [0.204, 5.951, 9.216]]}}, "structure_relaxed_by_dft": {"cubic_cell_side_angstrom": 10.835, "positions_angstrom": {"O": [[2.16, 9.723, 7.159], [3.698, 2.338, 1.02], [4.629, 7.755, 1.437], [9.817, 6.616, 7.502], [7.211, 9.524, 1.851], [6.052, 3.701, 1.291], [3.386, 7.417, 9.509], [4.466, 5.531, 7.332], [4.965, 1.55, 3.696], [10.53, 5.669, 4.096], [0.653, 4.239, 1.163], [4.67, 0.19, 7.061], [7.49, 7.738, 8.331], [3.558, 0.425, 9.499], [6.094, 2.016, 9.072], [10.056, 4.125, 6.332], [1.582, 6.399, 7.885], [3.593, 2.795, 7.341], [8.556, 5.089, 1.907], [3.409, 5.311, 0.939], [1.342, 1.863, 10.679], [7.712, 10.696, 8.04], [9.793, 9.437, 6.665], [6.141, 2.842, 6.331], [2.614, 9.392, 4.487], [1.841, 0.662, 2.429], [1.813, 9.364, 0.415], [7.8, 3.906, 4.146], [7.79, 3.827, 8.188], [0.045, 0.429, 5.107], [4.049, 3.986, 4.237], [1.318, 4.244, 9.327], [9.313, 5.618, 9.968], [7.237, 1.402, 2.065], [0.973, 1.676, 7.657], [7.361, 5.65, 6.416], [7.763, 7.463, 4.095], [2.272, 7.359, 2.546], [0.796, 2.706, 4.193], [8.023, 10.43, 4.288], [8.944, 1.896, 6.538], [2.93, 1.128, 5.401], [0.785, 6.924, 0.112], [5.292, 8.194, 6.768], [9.905, 10.434, 1.755], [8.798, 9.491, 10.403], [9.752, 2.461, 2.249], [10.577, 8.927, 3.929], [3.995, 3.995, 9.605], [4.743, 6.735, 4.488], [0.051, 8.814, 9.17], [1.273, 7.458, 5.455], [8.926, 1.773, 10.397], [4.995, 9.709, 3.984], [6.209, 5.84, 9.509], [4.108, 10.459, 1.592], [5.473, 9.012, 9.58], [1.975, 4.634, 6.079], [6.309, 0.249, 10.765], [9.762, 7.693, 1.781]], "Sn": [[2.767, 0.875, 7.649], [8.989, 9.027, 8.411], [5.781, 0.045, 8.714], [5.569, 9.367, 0.729], [0.722, 9.412, 5.613], [0.151, 2.311, 5.993], [4.416, 2.504, 5.481], [10.66, 8.862, 0.374], [3.921, 8.078, 3.391], [3.372, 0.253, 3.598], [2.572, 0.453, 0.506], [2.717, 7.201, 0.574], [8.75, 8.927, 3.162], [7.964, 3.707, 6.122], [8.129, 5.824, 8.397], [5.201, 7.24, 8.489], [2.755, 4.654, 8.001], [2.368, 3.693, 0.131], [0.308, 5.864, 6.168], [8.272, 0.273, 0.719], [7.893, 3.275, 2.24]], "Zn": [[1.818, 8.249, 8.468], [8.738, 0.078, 5.95], [5.485, 2.152, 0.091], [0.031, 1.012, 3.16], [0.575, 7.269, 3.419], [4.022, 9.416, 6.078], [5.203, 5.035, 0.09], [0.169, 4.033, 3.051], [8.198, 1.92, 8.605], [8.544, 5.782, 3.738], [10.467, 2.61, 0.385], [6.449, 7.14, 5.503], [3.595, 5.517, 5.353], [6.448, 0.227, 3.487], [10.013, 5.805, 0.917], [5.573, 3.683, 8.158], [4.559, 3.317, 2.554], [0.208, 5.944, 9.213]]}}, "notes_on_the_results": {"why_null": "Values of bulk_modulus_gpa, youngs_modulus_gpa and shear_modulus_gpa that aren't known to be sound are left out."}, "run_times": ["melt and quench on the learned potential PET-MAD-S 1.6, 2 runs (99 atoms): 8,709 to 11,891 s each on 4 vCPUs (AMD EPYC).", "r²SCAN response to a field in our DFT code, 4 runs (99 atoms): 26 to 34 s each on one H100."]}